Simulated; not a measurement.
{"formula": "TlPO4", "space_group": "Cmcm", "property": "vacancy", "of": {"defect": "O vacancy", "site": ["O", "8f", 0, 0.2577, 0.0673], "charge": 0}, "method": {"name": "r²SCAN supercell, relaxed in a fixed cell", "program": "dft", "known_error": "In 25 pure metals the vacancy's energy was 0.3 eV from the measured one on average and up to 1.1 eV off, and O's in twelve oxides 0.8 eV and up to 1.9; no alloy or metallic compound was checked, and of magnetic compounds only two oxides, whose O vacancies were 0.3 and 0.9 eV too high."}, "notes": ["It is in a supercell of 96 atoms that repeats every 10.9 Å.", "In the compound the chemical potential of O is at most its element's, and wherever it is lower, the vacancy costs less by as much.", "Only the neutral defect was calculated, though in a crystal with a gap a charged one may cost less.", "An element's sites are numbered in the order in which the structure lists them.", "The values leave out spin–orbit coupling.", "The remaining notes are on the crystal's structure and ground state.", "The gap in r²SCAN is typically 20 to 30% too narrow, by our tests."], "structure": {"cell": {"a": 5.441, "b": 8.097, "c": 7.151}, "sites": [["Tl", "4a", 0, 0, 0], ["P", "4c", 0, 0.3546, 0.25], ["O", "8f", 0, 0.2577, 0.0673], ["O", "8g", 0.2335, 0.467, 0.25]], "relaxed_in": "r²SCAN", "starting_structure": "a measured one from the Crystallography Open Database"}, "values": {"formation_energy_with_its_atom_put_in_its_element_eV": 3.2, "the_same_with_no_atom_moved_eV": 4.06, "element_as": "O₂ molecules", "change_of_net_moment_muB": 0.0}, "ground_state": {"method": "r²SCAN", "program": "dft", "energy_above_hull_meV_per_atom": 0, "magnetic_order": "none"}, "notes_on_the_results": {"notes": ["Of the sites that DFT relaxed, the cheapest is O1.", "Relaxing moves the nearest atom, P, by 0.09 Å inwards. The distances that shorten by 0.4 Å or more, to under 3.6 Å, are 1 P–Tl from 3.38 to 2.73 Å and 2 O–Tl from 4.37 to 3.57 Å.", "The crystal's gap in r²SCAN is 1.43 eV, and the vacancy leaves no level deep in it, and no free electrons or holes. Its filled levels lie in the valence band or near it, so any electrons that it frees lie that low, which doesn't rule out a deep donor.", "A learned potential (PET-OMat) gave DFT its first guesses. It also pushed the atoms around this vacancy to look for other minima, and the lowest that it reached in that way led DFT to the same energy as another starting structure. From the undistorted crystal, DFT reached the same energy. Also relaxed: O2, 0.99 eV higher (its largest move is Tl's 0.23 Å and its highest filled level lies about 0.5 eV above the valence band)."]}, "run_times": {"this_property": ["The learned potential PET-OMat, relaxations of a supercell with a vacancy (95 atoms, 2 defect positions): 3.6 min on 16 vCPUs (AMD EPYC).", "r²SCAN relaxation in a fixed cell, 5 runs (8 k-points): from 43 s (95 atoms, 7 steps) to 96 s (95 atoms, 12 steps) on 16 vCPUs (Intel Xeon), summing to 5.4 min.", "r²SCAN single point, 11 runs (95 atoms): from 25 s (8 k-points) to 62 s (8 k-points, spin-polarised) on 16 vCPUs, summing to 7.4 min.", "r²SCAN single point, 2 runs (12 atoms): 5 s (64 k-points) and 7 s (128 k-points) on 4 vCPUs (Intel Xeon).", "Together these used 4.4 vCPU-hours.", "Its runs, timed or not, include those on the perfect crystal, but not any shared ones behind its element's energy."]}}